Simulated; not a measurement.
{"formula": "Sc3IrAg2", "space_group": "Cmmm", "property": "surface energy and work function", "of": {"face": "(0 1 0)", "termination": "Sc2IrAg, with Sc2Ag2 at 2.37 Å beneath it as cut"}, "method": {"name": "r²SCAN on a slab", "program": "dft", "known_error": "In our r²SCAN tests, work functions were 0.2 eV too low on average and up to 0.7 (37 faces of 16 crystals), and five elements' mean surface energies within 21% of measurement; compounds' are untested."}, "notes": ["The surface stress is rough: in our test on one face of a metal, it went from 0.8 to 1.9 N/m with the mesh and the thickness.", "The cut breaks 12.5 Sc–Ag (2.92 Å), 12.5 Sc–Ir (2.79 Å), 12.5 Sc–Sc (3.22 Å) and 6.2 Ag–Ag (3.31 Å) bonds per nm², for the two new faces together.", "The slab is bare and stoichiometric. A learned potential (PET-OMat) chose its cut and starting positions, from which r²SCAN relaxed it. A reconstruction may have been missed, and no other thickness was tried.", "The values leave out spin–orbit coupling."], "structure": {"cell": {"a": 4.69, "b": 14.042, "c": 6.826}, "sites": [["Sc", "4k", 0, 0, 0.2366], ["Sc", "8n", 0, 0.3285, 0.2317], ["Ir", "4i", 0, 0.1649, 0], ["Ag", "2b", 0.5, 0, 0], ["Ag", "2c", 0.5, 0, 0.5], ["Ag", "4j", 0, 0.1666, 0.5]], "relaxed_in": "r²SCAN", "starting_structure": "a calculated one from the Alexandria database", "slab": {"atoms": 24, "thickness_A": 14.0, "surface_cell": {"a": 4.69, "b": 6.83, "gamma": 90.0}}}, "values": {"surface_energy_J_per_m2": 1.35, "work_function_eV": 3.5, "tensile_surface_stress_averaged_over_directions_N_per_m": 1.9, "outer_atoms_move_out_from_slab_middle_A": {"Ir": -0.27, "Ag": -0.14, "Sc": 0.04}}, "ground_state": {"method": "r²SCAN", "program": "dft", "energy_above_hull_meV_per_atom": 9, "magnetic_order": "none"}, "run_times": {"this_property": ["The learned potential PET-OMat, first guess at the structure, which DFT may not use (12 atoms): 11 s on 4 vCPUs (AMD EPYC).", "The learned potential PET-OMat, screening and relaxations of candidate slabs, 3 runs (at most 112 atoms): from 30 s (1 face) to 4.8 min (14 faces) on 16 vCPUs (AMD EPYC), summing to 6.2 min.", "r²SCAN relaxation in a fixed cell, 3 runs (cell with vacuum): from 17 s (24 atoms, 48 k-points, 4 steps) to 81 s (60 atoms, 18 k-points, 4 steps) on 16 vCPUs, summing to 2.1 min.", "r²SCAN single point, 6 runs: from 18 s (24 atoms, 96 k-points, cell with vacuum) to 2.5 min (12 atoms, 896 k-points) on 16 vCPUs, summing to 6.0 min.", "Together these used 3.8 vCPU-hours.", "These runs were for 3 cuts of its faces together."]}}